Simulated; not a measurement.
{"formula": "Ce2Al3Ge4", "space_group": "Cmce", "property": "plasma frequency and Fermi velocity", "method": {"name": "r²SCAN", "program": "The DFT code and BoltzTraP2 26.3.1", "known_error": "In our tests on 28 metals, its plasma frequencies missed the measured ones by 13% in the median and were mostly too high, most of all in the magnets Fe and FeSn, at 1.7 and 2.6 times the measured."}, "notes": ["BoltzTraP2 interpolated the bands from 662 irreducible k-points. The sums over the Fermi surface are at 300 K, without spin–orbit coupling. The plasma frequency is Drude's, unscreened. All electrons are taken to have one mean free path λ, which isn't calculated. Correlations that make electrons heavier are left out.", "These are the figures of the magnetic order that is given, and can change much with that order.", "Where Ce's 4f states lie at the Fermi level, their correlation can make the real velocity and plasma frequency far lower.", "The remaining notes are on the crystal's structure and ground state.", "r²SCAN leaves the 4f electron of trivalent Ce at the Fermi level, which can make an insulator a metal. A partly filled 4f shell has several states in r²SCAN, and a calculation can end in one that is up to 0.1 eV per atom above the lowest.", "r²SCAN can give a metal moments that are too large, or that the real one lacks, and can choose the wrong order."], "caution": "The crystal's structure or ground state is in some doubt; see the notes after the results.", "values": {"plasma_frequency_eV": 2.81, "rms_fermi_velocity_1e5_m_per_s": 4.02, "resistivity_times_mean_free_path_1e-16_ohm_m2": 30.0, "lowest_plasma_frequency_eV": 1.64, "highest_plasma_frequency_eV": 4.13, "resistivity_times_mean_free_path_along_best_axis_1e-16_ohm_m2": 17.8, "resistivity_times_mean_free_path_along_worst_axis_1e-16_ohm_m2": 55.4, "spin_polarisation_of_current_percent": -24}, "structure": {"cell": {"a": 6.1, "b": 15.033, "c": 7.931}, "sites": [["Ce", "8f", 0, 0.1128, 0.4181], ["Al", "4a", 0, 0, 0], ["Al", "8e", 0.25, 0.284, 0.25], ["Ge", "8e", 0.25, 0.4514, 0.25], ["Ge", "8f", 0, 0.187, 0.0528]], "relaxed_in": "r²SCAN", "starting_structure": "a calculated one from the Materials Project"}, "ground_state": {"method": "r²SCAN", "program": "dft", "energy_above_hull_meV_per_atom": 24, "magnetic_order": "ferromagnetic", "kind_of_order_is_decided_in_this_method": false}, "notes_on_the_results": {"notes": ["The plasma frequency is 4.13 eV along a, 2.00 along c and 1.64 along b, with a root mean square of 2.81.", "The resistivity times λ is 17.8 × 10⁻¹⁶ Ω m² along a, 38.7 along c and 55.4 along b, with a harmonic mean of 30.0.", "The mean plasma frequency is 1.73 eV for the majority spin and 2.22 eV for the minority spin, which add in squares. In these sums the two spins have 0.25 and 0.13 states per eV and atom, with root-mean-square velocities of 3.04 and 5.44 × 10⁵ m/s. With one relaxation time, the current's spin polarisation is 24%, in favour of the minority spin.", "The remaining notes are on the crystal's structure and ground state.", "The magnetic order is undecided, since the lowest states are too close to rank with confidence."]}, "run_times": {"this_property": ["r²SCAN single point with band energies, 8 runs (18 atoms, 300 k-points, spin-polarised): from 3.3 min (bands at 50 k-points) to 5.5 min (bands at 331 k-points) on 16 vCPUs (AMD EPYC), summing to 36 min.", "BoltzTraP2, band interpolation and Boltzmann transport, 4 runs (18 atoms): from 6 s (19 bands, 120 irreducible k-points) to 8 s (20 bands, 662 irreducible k-points) on 4 vCPUs (AMD EPYC), summing to 27 s.", "Together these used 9.6 vCPU-hours."]}}